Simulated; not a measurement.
{"title": "Co-reactant's ligand exchange, on α-cristobalite SiO₂(101) with 4.9 single silanols per nm²: first SiMeCl₃ binds at O–H and loses Cl as HCl; and in this step H₂O replaces the grafted group's Cl with OH, releasing HCl", "sort": "co-reactant's ligand exchange", "process": "Steps of this sort occur in a co-reactant's half-cycle of atomic layer deposition. These molecules and this surface are one of many combinations that were calculated for comparison, and need not be a working process.", "equation": "O–SiMeCl₂* + H₂O → O–SiMeCl(OH)* + HCl", "notation": "A star marks what is bound to the surface. The atoms before a grafted atom count the surface's hydrogens that its ligands have taken, and it may be bonded to more. Me is methyl.", "surface": "α-cristobalite SiO₂(101) with 4.9 single silanols per nm², carrying the product of O–H* + SiMeCl₃ → O–SiMeCl₂* + HCl. Its Si atom is bonded to one O of the face's own", "molecules": ["SiMeCl₃, trichloro(methyl)silane", "H₂O, water", "HCl, hydrogen chloride"], "series": [{"series": "on several surfaces: first SiMeCl₃ binds at X–H and loses Cl as HCl; and in this step H₂O replaces the grafted group's Cl with OH, releasing HCl", "what_changes": "the surface", "here": "α-cristobalite SiO₂(101) with 4.9 single silanols per nm²"}, {"series": "on α-cristobalite SiO₂(101) with 4.9 single silanols per nm²: first SiMeL₃ binds at O–H and loses L as HL; and in this step H₂O replaces the grafted group's L with OH, releasing HL", "what_changes": "the ligand L", "here": "Cl"}, {"series": "on α-cristobalite SiO₂(101) with 4.9 single silanols per nm²: first a precursor of Si binds at O–H and loses Cl as HCl; and in this step H₂O replaces the grafted group's Cl with OH, releasing HCl", "what_changes": "the rest of the precursor", "here": "SiMeCl₃"}, {"series": "on α-cristobalite SiO₂(101) with 4.9 single silanols per nm²: first SiMeCl₃ binds at O–H and loses Cl as HCl; and in this step H₂O replaces the grafted group's L with OH, releasing HL", "what_changes": "which ligand L reacts", "here": "Cl"}, {"series": "on α-cristobalite SiO₂(101) with 4.9 single silanols per nm²: first SiMeCl₃ binds at O–H and loses Cl as HCl; and in this step HY replaces the grafted group's Cl with Y, releasing HCl", "what_changes": "the molecule HY", "here": "H₂O"}, {"series": "on α-cristobalite SiO₂(101) with 4.9 single silanols per nm²: first SiMeCl₃ binds at O–H and loses Cl as HCl; and in this step H₂O replaces the grafted group's Cl with OH, releasing HCl, with or without a helper, whose own adsorption counts in energies from the gas", "what_changes": "the helping molecule", "here": "none"}], "method": {"slab": "The slab was cut from the bulk crystal, with two sheets of tetrahedra. Its lowest layers are held at the bulk's places, and their cut bonds are capped with H. Its top was annealed with the learned potential PET-MAD-S 1.6, and r²SCAN+rVV10 then chose among several forms. The cell has r²SCAN+rVV10's own lattice constants. For this record DFT relaxed all but the 40 held atoms of the slab's 118 (Si₃₃CH₁₈O₆₄Cl₂), in a periodic cell of 12.86 by 12.86 Å at 99° (1.63 nm²) that is 25 Å high. Any DFT that went into making the slab beforehand, as for its lattice constants, was done in our DFT code, another plane-wave PAW code.", "dft": "Plane-wave PAW DFT in VASP 6.6.1, with a cutoff of 500 eV, the Γ point alone, Gaussian smearing of 0.01 eV and a dipole correction. Each gas is one molecule in a box, at the same cutoff. The PAW datasets are VASP's C_GW_new, Cl_h, H_GW, O_GW_new and Si, whose projectors are applied in real space on slabs. Structures were converged on r²SCAN+rVV10's own forces, to 0.03 eV/Å unless a doubt says otherwise, by our optimiser, in which a learned potential only chooses the next point. Each energy is then a single point from a fresh start, with its total moment held at a whole number. Where a closed shell on a slab had orbitals that polarise easily, or a narrow gap, a start with opposed moments was tried too, and a triplet if that won, if the gap was narrow or, in r²SCAN+rVV10, if one atom had filled and empty levels close together. A molecule with a small gap was tried at other total moments. Other methods began from r²SCAN+rVV10's moments, and on a slab kept an open shell's total. The lowest state is given, and that search can miss a lower one. The values in HSE06-D3(BJ), rev-vdW-DF2 and RPBE are such single points on r²SCAN+rVV10's structures, and not those methods' own minima or saddles. RPBE has no dispersion term, so can put a state that dispersion binds, as it does a large adsorbed molecule, far too high. Short launches in RPBE start each run, seed its spins, and print the charges of r²SCAN+rVV10's orbitals, which they then hold still. Their energies and forces, of which VASP can warn, aren't used.", "search": "Paths were searched with the potential PET-MAD (PET-MAD-S 1.6, learned from r²SCAN without spin), with D3(BJ) added. From 6 choices of reacting atoms it relaxed 209 poses with the bonds half made, tried to climb from 32 of them to saddles, and drove the bonds from 20 other starts, and found 19 paths, repeats included. The choices were of these sorts: at the grafted Si, with the molecule's hydrogen going straight to the Cl; at the grafted Si, with the molecule's proton passed on by an OH bonded to one Si. A second learned potential made 180 further searches for saddles and relaxed 200 poses of the adsorbed gas. 5 of the lowest paths were then tried in DFT. The record gives one that runs downhill from the gas if there is one, and otherwise the lowest, preferring those without side reactions. Each saddle has a negative curvature in DFT, and was followed down on both sides. A lower path, or another reaction altogether, may exist. Any barrier between the gas and the path's start wasn't searched for in DFT.", "clusters": "A value “on a cluster” is the slab's in HSE06-D3(BJ), plus the named method's less HSE06-D3(BJ)'s on CH10Cl2O3Si2, which is cut from each structure around the reacting atoms, with H on its 4 cut bonds. A gas is its own cluster. Those runs are PySCF's, all-electron and scalar-relativistic (X2C), with density fitting and no counterpoise correction. The functionals are in x2c-TZVPPall with added diffuse functions, and the VV10 and rVV10 terms are evaluated on densities that were converged without them. CCSD(T) is on restricted Hartree–Fock orbitals in x2c-TZVPPall, with a frozen core, and without the empty natural orbitals that MP2 and HSE06 hardly fill. MP2 adds those orbitals and the step to x2c-QZVPPall with diffuse functions, without extrapolating. Whatever the cluster leaves out, such as most of a molecule's binding by dispersion, stays the hybrid's. As a test of the cut, the change from r²SCAN+rVV10 to HSE06-D3(BJ) in the barrier differs by 0.04 eV between cluster and slab, or 4% of that value. In six other cases, ωB97M-V's values on a cluster lay a mean 0.07 eV (6%) from its values on the whole slab in our DFT code, mostly binding more, and 0.19 eV (25%) for one adsorption.", "zero_point_terms": "They are harmonic, from the vibrations of 14 atoms at and around the reacting bonds, with all the others held. Each is for r²SCAN+rVV10's own states, and needn't suit a method whose value is between others. DFT's are from central differences of 0.03 Å, which soften the turning of an X–H, so that a free H₂'s or HF's reads up to about 200i cm⁻¹. "}, "known_errors": ["This sort of step missed our check against measurements. Against 4 measured apparent activation energies, of silanes with silica's OH and of water with Al–CH₃, with zero-point terms added, r²SCAN+rVV10 was off by 0.27 eV on average (31% of their mean size), and too low in 2. On the same structures the error was 0.26 eV (30%) in HSE06-D3(BJ), 0.28 eV (33%) in rev-vdW-DF2, 0.48 eV (56%) in RPBE. Of 5 differences over 0.3 eV between those cases, r²SCAN+rVV10 had the right sign in 3, and was off by 0.45 eV (55%) on average. One reference was measured in supercritical CO₂, and one is our slope through two measured rates. No barrier of a metal precursor, or on a nitride, was checked. As a rough test of energies, one molecule's ligand exchanges in r²SCAN+rVV10 released this share of a whole cycle's measured heat, which includes the film's condensation: 72% for Al₂O₃. These checks, and any counts of repeated searches, are from calculations in our DFT code, another code. On our DFT code's structures for 81 cases, VASP's barriers and energies differed from that code's by a mean 0.016 eV in r²SCAN+rVV10 (1.4% of their mean size), by 0.009 eV or less in HSE06-D3(BJ) and RPBE (under 1%), and by 0.031 eV in rev-vdW-DF2 (3%). In the 38 quickest of 64 cases that were repeated whole, r²SCAN+rVV10's values differed by a median 0.013 eV (1%). But three of those searches ended with another path or site, and had values up to fourfold, or 1.5 eV, apart.", "In 97 random steps of this kind, searched with one potential, a second search with twice the tries found a path more than 0.1 eV lower, or one with no barrier, in 16, where barriers averaged 0.9 eV. Three slower ones hadn't ended, and neither search can find a mechanism that wasn't among its routes.", "In our DFT code, a finer k-mesh moved barriers and reaction energies by under 0.01 eV on average (under 1%), and by 0.17 eV at most.", "Energies are electronic ones, extrapolated to no smearing, with no zero-point, thermal or entropy terms and no spin–orbit coupling. They hold for this slab and coverage, and the slab's size wasn't varied for this case."], "reacting_bonds": {"site_and_mechanism": "at the grafted Si, with the molecule's proton passed on by an OH bonded to one Si", "bonds_to_form": ["Si112–O119", "H120–O105", "H109–Cl118"], "bonds_to_break": ["O119–H120", "O105–H109", "Si112–Cl118"]}, "outcome": "One saddle was found on the path.", "values": [{"quantity": "barrier", "definition": "The energy of the saddle less that of the adsorbed complex. The path itself starts 0.09 eV above the latter, and no barrier between those two was calculated.", "eV": {"r²SCAN+rVV10": 0.87, "CCSD(T) on a cluster": 0.96, "HSE06-D3(BJ)": 0.94, "rev-vdW-DF2": 0.89, "RPBE": 1.04, "ωB97M-V on a cluster": 0.9}, "agreement": "The slab's 3 methods with dispersion span 0.07 eV, or 8% of r²SCAN+rVV10's value.", "zero_point_term_to_add_eV": {"r²SCAN+rVV10": 0.01}}, {"quantity": "saddle's energy from the gas", "definition": "The energy of the saddle less that of the reactants apart. It's negative where the saddle lies below the gas's level.", "eV": {"r²SCAN+rVV10": 0.13, "CCSD(T) on a cluster": 0.26, "HSE06-D3(BJ)": 0.23, "rev-vdW-DF2": 0.19, "RPBE": 0.72, "ωB97M-V on a cluster": 0.19}, "agreement": "The slab's 3 methods with dispersion agree on the sign, and span 0.10 eV, or 77% of r²SCAN+rVV10's value. RPBE, without dispersion, has the same sign as r²SCAN+rVV10.", "zero_point_term_to_add_eV": {"r²SCAN+rVV10": 0.13}}, {"quantity": "reverse barrier", "definition": "The energy of the saddle less that of the path's end.", "eV": {"r²SCAN+rVV10": 0.94, "CCSD(T) on a cluster": 0.97, "HSE06-D3(BJ)": 0.96, "rev-vdW-DF2": 0.9, "RPBE": 0.99, "ωB97M-V on a cluster": 0.9}, "agreement": "The slab's 3 methods with dispersion span 0.06 eV, or 6% of r²SCAN+rVV10's value.", "zero_point_term_to_add_eV": {"r²SCAN+rVV10": 0.1}}, {"quantity": "adsorption energy", "definition": "The energy of the adsorbed complex less that of the reactants apart. It's negative where the gas binds, before it reacts. Only places near the reacting sites were searched.", "eV": {"r²SCAN+rVV10": -0.74, "CCSD(T) on a cluster": -0.7, "HSE06-D3(BJ)": -0.71, "rev-vdW-DF2": -0.7, "RPBE": -0.32, "ωB97M-V on a cluster": -0.7}, "agreement": "The slab's 3 methods with dispersion agree on the sign, and span 0.04 eV, or 5% of r²SCAN+rVV10's value. RPBE, without dispersion, has the same sign as r²SCAN+rVV10.", "zero_point_term_to_add_eV": {"r²SCAN+rVV10": 0.12}}, {"quantity": "reaction energy", "definition": "The energy of the products apart less that of the reactants apart. It's negative where the step releases energy. The surface after was relaxed from this path's end, and may not be in its lowest form.", "eV": {"r²SCAN+rVV10": -0.24, "CCSD(T) on a cluster": -0.23, "HSE06-D3(BJ)": -0.17, "rev-vdW-DF2": -0.16, "RPBE": -0.13, "ωB97M-V on a cluster": -0.21}, "agreement": "The slab's 3 methods with dispersion agree on the sign, and span 0.08 eV, or 33% of r²SCAN+rVV10's value. RPBE, without dispersion, has the same sign as r²SCAN+rVV10.", "zero_point_term_to_add_eV": {"r²SCAN+rVV10": -0.03}}, {"quantity": "reaction energy to the lowest product found", "definition": "The same equation's energy, to the lowest product of a separate search over sites and conformers, which a learned potential proposed and DFT relaxed. No path to that product was calculated. This case's series take this value. Its route or site, before it relaxed: at the grafted Si, with the molecule's proton passed on by an OH bonded to one Si. In it O100 is bonded to H120 and Si76; Si112 is bonded to O98, O119, C113 and Cl118; O119 is bonded to H121 and Si112; H120 is bonded to O100.", "eV": {"r²SCAN+rVV10": -0.38, "HSE06-D3(BJ)": -0.33, "rev-vdW-DF2": -0.33, "RPBE": -0.28}, "agreement": "The slab's 3 methods with dispersion agree on the sign, and span 0.05 eV, or 13% of r²SCAN+rVV10's value. RPBE, without dispersion, has the same sign as r²SCAN+rVV10."}, {"quantity": "reaction energy before anything leaves", "definition": "The energy of the path's end less that of the reactants apart.", "eV": {"r²SCAN+rVV10": -0.81, "CCSD(T) on a cluster": -0.71, "HSE06-D3(BJ)": -0.74, "rev-vdW-DF2": -0.71, "RPBE": -0.27, "ωB97M-V on a cluster": -0.71}, "agreement": "The slab's 3 methods with dispersion agree on the sign, and span 0.10 eV, or 12% of r²SCAN+rVV10's value. RPBE, without dispersion, has the same sign as r²SCAN+rVV10.", "zero_point_term_to_add_eV": {"r²SCAN+rVV10": 0.04}}, {"quantity": "desorption energy of what leaves", "definition": "The energy of the products apart less that of the path's end. It includes the surface's relaxation afterwards, and no barrier to it was searched for.", "eV": {"r²SCAN+rVV10": 0.58, "CCSD(T) on a cluster": 0.48, "HSE06-D3(BJ)": 0.57, "rev-vdW-DF2": 0.55, "RPBE": 0.15, "ωB97M-V on a cluster": 0.5}, "agreement": "The slab's 3 methods with dispersion agree on the sign, and span 0.03 eV, or 5% of r²SCAN+rVV10's value. RPBE, without dispersion, has the same sign as r²SCAN+rVV10.", "zero_point_term_to_add_eV": {"r²SCAN+rVV10": -0.06}}], "rate_constants": {"about": "log₁₀ of rates in s⁻¹ over one saddle at one site, by harmonic transition-state theory. Each takes its method's energies, and r²SCAN+rVV10's quantum vibrations of the atoms that the zero-point terms cover, with those under 50 cm⁻¹ raised to that. The spread is that of the methods with dispersion. It isn't the whole error, since tunnelling, other paths, anharmonic motion and the other atoms' entropy are left out. None is given where a barrier is too low for the theory, or from a molecule that the method binds by under 3kT. They haven't been checked against measurements, and aren't rates of growth or etching.", "tables": [{"of": "From the gas over the saddle. It's for a free site and an ideal gas at 1 Torr, and holds while adsorbed molecules mostly desorb again. None is given where they would mostly fill the site.", "rates": [{"celsius": 100, "log10_per_second": {"r²SCAN+rVV10": -1.9, "CCSD(T) on a cluster": -3.7, "HSE06-D3(BJ)": -3.2, "rev-vdW-DF2": -2.7, "RPBE": -9.8, "ωB97M-V on a cluster": -2.7}, "spread_in_decades": 1.8}, {"celsius": 200, "log10_per_second": {"r²SCAN+rVV10": -1.2, "CCSD(T) on a cluster": -2.7, "HSE06-D3(BJ)": -2.3, "rev-vdW-DF2": -1.9, "RPBE": -7.5, "ωB97M-V on a cluster": -1.9}, "spread_in_decades": 1.5}, {"celsius": 300, "log10_per_second": {"r²SCAN+rVV10": -0.8, "CCSD(T) on a cluster": -2.0, "HSE06-D3(BJ)": -1.7, "rev-vdW-DF2": -1.4, "RPBE": -6.0, "ωB97M-V on a cluster": -1.4}, "spread_in_decades": 1.2}, {"celsius": 400, "log10_per_second": {"r²SCAN+rVV10": -0.5, "CCSD(T) on a cluster": -1.5, "HSE06-D3(BJ)": -1.2, "rev-vdW-DF2": -1.0, "RPBE": -4.9, "ωB97M-V on a cluster": -1.0}, "spread_in_decades": 1.0}]}, {"of": "From the adsorbed complex over the saddle. The molecule can desorb instead, so this doesn't rank gases by how readily they react.", "rates": [{"celsius": 100, "log10_per_second": {"r²SCAN+rVV10": 0.0, "CCSD(T) on a cluster": -1.2, "HSE06-D3(BJ)": -0.8, "rev-vdW-DF2": -0.2, "RPBE": -2.2, "ωB97M-V on a cluster": -0.3}, "spread_in_decades": 1.2}, {"celsius": 200, "log10_per_second": {"r²SCAN+rVV10": 2.5, "CCSD(T) on a cluster": 1.6, "HSE06-D3(BJ)": 1.8, "rev-vdW-DF2": 2.3, "RPBE": 0.8, "ωB97M-V on a cluster": 2.3}, "spread_in_decades": 0.9}, {"celsius": 300, "log10_per_second": {"r²SCAN+rVV10": 4.2, "CCSD(T) on a cluster": 3.4, "HSE06-D3(BJ)": 3.6, "rev-vdW-DF2": 4.0, "RPBE": 2.7, "ωB97M-V on a cluster": 3.9}, "spread_in_decades": 0.8}, {"celsius": 400, "log10_per_second": {"r²SCAN+rVV10": 5.3, "CCSD(T) on a cluster": 4.6, "HSE06-D3(BJ)": 4.8, "rev-vdW-DF2": 5.1, "RPBE": 4.1, "ωB97M-V on a cluster": 5.1}, "spread_in_decades": 0.7}]}, {"of": "Backwards from the path's end over the saddle. The molecule can desorb instead, so this doesn't rank gases by how readily they react.", "rates": [{"celsius": 100, "log10_per_second": {"r²SCAN+rVV10": -2.1, "CCSD(T) on a cluster": -2.5, "HSE06-D3(BJ)": -2.4, "rev-vdW-DF2": -1.6, "RPBE": null, "ωB97M-V on a cluster": -1.6}, "spread_in_decades": 0.9}, {"celsius": 200, "log10_per_second": {"r²SCAN+rVV10": 0.9, "CCSD(T) on a cluster": 0.5, "HSE06-D3(BJ)": 0.7, "rev-vdW-DF2": 1.3, "RPBE": null, "ωB97M-V on a cluster": 1.3}, "spread_in_decades": 0.8}, {"celsius": 300, "log10_per_second": {"r²SCAN+rVV10": 2.9, "CCSD(T) on a cluster": 2.6, "HSE06-D3(BJ)": 2.7, "rev-vdW-DF2": 3.2, "RPBE": null, "ωB97M-V on a cluster": 3.2}, "spread_in_decades": 0.6}, {"celsius": 400, "log10_per_second": {"r²SCAN+rVV10": 4.2, "CCSD(T) on a cluster": 4.0, "HSE06-D3(BJ)": 4.1, "rev-vdW-DF2": 4.5, "RPBE": null, "ωB97M-V on a cluster": 4.5}, "spread_in_decades": 0.5}]}]}, "notes": ["HSE06-D3(BJ)'s exact exchange is on VASP's coarser grid (PRECFOCK = Fast). "], "states": {"about": "All of these are r²SCAN+rVV10's, unless a key names another method. An atom's number is its place in the cell, and a bonded neighbour is any atom within about 1.3 times the sum of the covalent radii, which at a saddle can be a mere contact. Energies count from the surface before the step, with any arriving gas far away. An imaginary wavenumber is from DFT's curvature along a direction that the optimiser's model gave, so its size is roughly a lower limit. Stiff vibrations are the harmonic ones above 1300 cm⁻¹, of the atoms around the reacting bonds alone. A slab's gap and edges are those of the whole thin slab at its k-points, surface states and underside included, so they aren't the material's own. Where a molecule has no bound empty level, its LUMO is a state of its box. The dipole is the whole cell's, and is positive where its positive end is on top. Bader's charges are from VASP's smooth valence density, in basins that critic2 found, and in tests lay up to 0.23 e from those of our DFT code (about 6% of Si's, and 10% of H's). ", "in_order": [{"state": "the surface before the step", "is": "a minimum", "lengths_Å": {"H109–Cl118": 2.5, "O105–H109": 0.96, "Si112–Cl118": 2.08}, "stiff_vibrations_per_cm": [1429, 1435, 3024, 3104, 3130, 3758], "bonded_neighbours_Å": {"O105": "H109 0.96, Si82 1.63", "H109": "O105 0.96", "Si112": "O98 1.61, C113 1.83, Cl117 2.03, Cl118 2.08", "Cl118": "Si112 2.08"}, "bader_charges_e": {"O105": -1.46, "H109": 0.65, "Si112": 2.95, "Cl118": -0.75}, "gap_eV": {"r²SCAN+rVV10": 6.59, "HSE06-D3(BJ)": 7.64}, "band_edges_from_the_vacuum_eV": {"r²SCAN+rVV10": {"highest_filled": -7.94, "lowest_empty": -1.35}, "HSE06-D3(BJ)": {"highest_filled": -8.87, "lowest_empty": -1.22}}, "dipole_e_Å": 0.12}, {"state": "the arriving gas", "is": "a molecule of H₂O", "lengths_Å": {"O119–H120": 0.96}, "stiff_vibrations_per_cm": [1629, 3778, 3882], "bonded_neighbours_Å": {"O119": "H120 0.96, H121 0.96", "H120": "O119 0.96"}, "bader_charges_e": {"O119": -1.25, "H120": 0.62}, "homo_lumo_gap_eV": {"r²SCAN+rVV10": 7.19, "HSE06-D3(BJ)": 7.95}}, {"state": "the adsorbed complex", "is": "a minimum off the path, the lowest that was found with the gas whole, which may lie at another site", "energy_eV": -0.74, "lengths_Å": {"O119–H120": 0.97, "O119–H101": 1.6, "H120–O104": 1.9}, "bonded_neighbours_Å": {"H101": "O97 1.00", "O104": "H108 0.97, Si81 1.63", "O119": "H121 0.97, H120 0.97", "H120": "O119 0.97"}, "bader_charges_e": {"H101": 0.7, "O104": -1.47, "O119": -1.33, "H120": 0.67, "sum over the atoms from the gas": 0.02}, "gap_eV": {"r²SCAN+rVV10": 6.29, "HSE06-D3(BJ)": 7.4}, "dipole_e_Å": -0.01}, {"state": "the path's start", "is": "a minimum", "energy_eV": -0.66, "lengths_Å": {"Si112–O119": 4.06, "H120–O105": 1.83, "H109–Cl118": 2.56, "O119–H120": 0.98, "O105–H109": 0.97, "Si112–Cl118": 2.07}}, {"state": "the saddle", "is": "a saddle", "energy_eV": 0.13, "lengths_Å": {"Si112–O119": 2.08, "H120–O105": 1.69, "H109–Cl118": 2.67, "O119–H120": 0.99, "O105–H109": 0.97, "Si112–Cl118": 2.15}, "angles_deg": {"H120–O119–Si112": 114, "Cl118–Si112–O119": 80, "O119–H120–O105": 172, "H109–O105–H120": 97, "O105–H109–Cl118": 125, "Si112–Cl118–H109": 101}, "bonded_neighbours_Å": {"O105": "H109 0.97, Si82 1.64", "H109": "O105 0.97", "Si112": "O98 1.64, O119 2.08, C113 1.87, Cl117 2.10, Cl118 2.15", "Cl118": "Si112 2.15", "O119": "H121 0.97, H120 0.99, Si112 2.08", "H120": "O119 0.99"}, "bader_charges_e": {"O105": -1.46, "H109": 0.67, "Si112": 2.96, "Cl118": -0.75, "O119": -1.37, "H120": 0.69}, "gap_eV": {"r²SCAN+rVV10": 5.58, "HSE06-D3(BJ)": 6.32}, "dipole_e_Å": -0.21}, {"state": "the path's end", "is": "a minimum", "energy_eV": -0.81, "lengths_Å": {"Si112–O119": 1.64, "H120–O105": 0.99, "H109–Cl118": 1.33, "O119–H120": 1.67, "O105–H109": 1.68, "Si112–Cl118": 4.61}, "stiff_vibrations_per_cm": [1439, 1442, 2270, 3029, 3112, 3126, 3254, 3561], "bonded_neighbours_Å": {"O105": "H120 0.99, Si82 1.62", "H109": "Cl118 1.33", "Si112": "O98 1.62, O119 1.64, C113 1.83, Cl117 2.05", "Cl118": "H109 1.33", "O119": "H121 0.97, Si112 1.64", "H120": "O105 0.99"}, "bader_charges_e": {"O105": -1.52, "H109": 0.43, "Si112": 3.04, "Cl118": -0.45, "O119": -1.54, "H120": 0.73}, "gap_eV": {"r²SCAN+rVV10": 6.47, "HSE06-D3(BJ)": 7.27}, "dipole_e_Å": 0.05}, {"state": "the surface after the step", "is": "a minimum", "lengths_Å": {"Si112–O119": 1.63, "H120–O105": 0.98, "O119–H120": 1.75}, "stiff_vibrations_per_cm": [1440, 1443, 3028, 3111, 3130, 3473, 3618], "bonded_neighbours_Å": {"O105": "H120 0.98, Si82 1.60", "Si112": "O98 1.62, O119 1.63, C113 1.83, Cl117 2.05", "O119": "H121 0.97, Si112 1.63", "H120": "O105 0.98"}, "bader_charges_e": {"O105": -1.53, "Si112": 3.05, "O119": -1.53, "H120": 0.71}, "gap_eV": {"r²SCAN+rVV10": 6.47, "HSE06-D3(BJ)": 7.46}, "band_edges_from_the_vacuum_eV": {"r²SCAN+rVV10": {"highest_filled": -7.77, "lowest_empty": -1.3}, "HSE06-D3(BJ)": {"highest_filled": -8.68, "lowest_empty": -1.22}}, "dipole_e_Å": 0.2}, {"state": "the leaving gas", "is": "a molecule of HCl", "lengths_Å": {"H109–Cl118": 1.28}, "stiff_vibrations_per_cm": [2970], "bonded_neighbours_Å": {"H109": "Cl118 1.28", "Cl118": "H109 1.28"}, "bader_charges_e": {"H109": 0.29, "Cl118": -0.29}, "homo_lumo_gap_eV": {"r²SCAN+rVV10": 7.8, "HSE06-D3(BJ)": 8.31}}]}, "structures": {"about": "Positions in Å of the reacting groups and the atoms that hold them, with the vacuum along +z. The slab is periodic in its plane, so two bonded atoms may be printed a cell apart. The minima and saddles are r²SCAN+rVV10's.", "the path's start": "Si82 3.42 2.76 12.77; O98 3.41 -1.47 13.84; O105 3.24 2.11 14.26; H109 3.99 1.62 14.62; Si112 3.62 -1.89 15.38; C113 4.60 -3.41 15.64; Cl117 1.76 -2.07 16.23; Cl118 4.49 -0.25 16.30; O119 1.05 1.22 15.76; H120 1.88 1.52 15.33; H121 1.18 0.29 15.95", "the saddle": "Si82 3.48 2.76 12.78; O98 3.28 -1.43 13.74; O105 3.30 2.15 14.29; H109 4.11 1.96 14.78; Si112 3.18 -1.62 15.37; C113 4.25 -3.11 15.72; Cl117 1.37 -2.45 16.05; Cl118 4.48 -0.19 16.31; O119 1.97 0.07 15.31; H120 2.39 0.85 14.88; H121 1.16 -0.12 14.81", "the path's end": "Si82 3.49 2.73 12.82; O98 3.30 -1.51 13.83; O105 3.48 2.17 14.35; H109 4.97 1.89 15.06; Si112 2.56 -1.24 15.26; C113 3.79 -1.31 16.61; Cl117 1.09 -2.64 15.50; Cl118 6.14 1.64 15.64; O119 1.88 0.25 15.25; H120 2.84 1.49 14.66; H121 1.02 0.45 14.84"}, "run_times": ["search for the lowest product with the learned potential PET-MAD and D3(BJ), 2 runs (120 to 121 atoms): 657 to 664 s each on 16 vCPUs (AMD EPYC).", "first guesses at the step's saddles with the learned potential PET-MAD and D3(BJ), 2 runs (120 to 121 atoms): 460 to 532 s each on 16 vCPUs (AMD EPYC).", "relaxations with a learned potential, and not DFT, 3 runs (118 to 121 atoms): 18 to 41 s each on one shared H100.", "checks of the proposed structures with the learned potential PET-MAD and D3(BJ), 3 runs (120 to 121 atoms): 36 to 786 s each on 8 vCPUs (AMD EPYC).", "search for the step's paths with the learned potential PET-MAD and D3(BJ) (121 atoms): 5,642 s on 16 vCPUs (Intel Xeon).", "searches for saddles and their ends with a learned potential, and not DFT, 3 runs (121 atoms): 18 to 395 s each on one shared H100.", "single points of a molecule or a capped cluster in HSE06-D3(BJ), ωB97M-V, r²SCAN+rVV10, in a triple-zeta basis, in PySCF, 7 runs (2 to 18 atoms): 8 to 140 s each on 8 vCPUs (AMD EPYC).", "CCSD(T) of a molecule or a capped cluster in a triple-zeta basis, with MP2 in a quadruple-zeta one, in PySCF, 5 runs (15 to 18 atoms): 232 to 583 s each on 16 vCPUs (AMD EPYC, Intel Xeon).", "CCSD(T) of a molecule or a capped cluster in a triple-zeta basis, with MP2 in a quadruple-zeta one, in PySCF, 2 runs (2 to 3 atoms): 6 to 9 s each on 8 vCPUs (AMD EPYC)."]}